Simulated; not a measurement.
{"formula": "CsMnAs", "space_group": "P4/nmm", "property": "surface energy and band edges", "of": {"face": "(0 0 1)", "termination": "Cs, with As at 1.71 Å beneath it as cut"}, "method": {"name": "r²SCAN+rVV10 on a slab", "program": "dft"}, "notes": ["The cut breaks only long contacts, 10.4 Cs–As (4.28 Å) per nm², for the two new faces together.", "The slab is bare and stoichiometric. A learned potential (PET-OMat) chose its cut and starting positions, from which r²SCAN+rVV10 relaxed it, with its middle held.", "The remaining notes are on the crystal's structure and ground state.", "Without a U, the gap in r²SCAN+rVV10 of a compound with moments on an open d shell can be several times too narrow.", "r²SCAN+rVV10 can choose the wrong magnetic order, or give one to a crystal that really has none."], "caution": "Some of these results are doubtful; see the notes after them.", "structure": {"origin_choice": 2, "cell": {"a": 4.388, "c": 8.78}, "sites": [["Cs", "2c", 0.25, 0.25, 0.3536], ["Mn", "2a", 0.75, 0.25, 0], ["As", "2c", 0.25, 0.25, 0.8412]], "relaxed_in": "r²SCAN+rVV10", "starting_structure": "a calculated one from the Materials Project", "slab": {"atoms": 24, "thickness_A": 35.1, "surface_cell": {"a": 4.39, "b": 4.39, "gamma": 90.0}}}, "values": {"surface_energy_J_per_m2": null, "ionisation_energy_eV": null, "electron_affinity_eV": null}, "ground_state": {"method": "r²SCAN+rVV10", "program": "dft", "energy_above_hull_meV_per_atom": 0, "magnetic_order": "antiferromagnetic"}, "notes_on_the_results": {"notes": ["Those differ slightly, which adds to the error of any difference between the runs, and can by itself fail a check.", "The slab, or the cell that it's set against, may not have kept the crystal's state of spins and orbitals, since the slab has under a quarter of that cell's gap. So its figures are unreliable, and none is given as a value."], "on_the_method": {"known_error": "None applies, since it gives no value."}}, "run_times": {"this_property": ["The learned potential PET-OMat, first guess at the structure, which DFT may not use (12 atoms): 12 s on 4 vCPUs (AMD EPYC).", "The learned potential PET-OMat, screening and relaxations of candidate slabs (at most 96 atoms, 13 faces): 4.1 min on 16 vCPUs (AMD EPYC).", "r²SCAN+rVV10 relaxation in a fixed cell, 3 runs (spin-polarised, cell with vacuum): from 8 s (12 atoms, 16 k-points, 4 steps) to 86 s (24 atoms, 81 k-points, 2 steps) on 16 vCPUs, summing to 1.9 min.", "r²SCAN+rVV10 single point, 2 runs (169 k-points, spin-polarised, cell with vacuum): 1.9 min (12 atoms) and 2.7 min (24 atoms) on 16 vCPUs.", "r²SCAN+rVV10 single point (12 atoms, 676 k-points, spin-polarised): 69 s on 16 vCPUs (Intel Xeon).", "r²SCAN+rVV10 single point with band energies (24 atoms, 169 k-points, bands at 39 k-points, spin-polarised, cell with vacuum): 5.8 min on 16 vCPUs (Intel Xeon).", "r²SCAN+rVV10 single point with band energies (12 atoms, 36 k-points, bands at 1 k-point, spin-polarised): 28 s on 4 vCPUs (Intel Xeon).", "HSE06 single point with band energies (12 atoms, 36 k-points, bands at 3 k-points, spin-polarised): 25 s on 16 vCPUs (AMD EPYC).", "Together these used 4.8 vCPU-hours."]}}